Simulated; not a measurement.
{"formula": "HfNb", "space_group": "P4/nmm", "property": "orbital make-up of the electronic states", "method": {"name": "r²SCAN, with Löwdin's projections of the states", "program": "our DFT code", "known_error": "In our tests on 61 crystals, our DFT code and VASP agreed within 0.05 eV on a centre and 1 point on a share nine times in ten, but another choice of orbitals often changes a share by 10 to 60% of itself, and typically moves a centre by 0.1 eV, or by 0.3 for an early metal's d and 0.7 for a metal's p."}, "notes": ["Our DFT code projects the states on free atoms' orbitals, made orthogonal by Löwdin's method, and our own script averages over energy, so counts and shares are approximate.", "A shell's centre is the mean energy of the middle 80% of its filled states, over all its element's atoms, and its marks are the means around their 10% and 90% points. Its count includes its share of the bonds, so a formally empty shell has one too.", "Energies are from the Fermi level, and states are counted down to −17 eV. A shell may have gaps between its marks, so its centre is a mean and needn't be a level. Weight in a distant band can pull a mark far out, and the centre too.", "Densities of states are of both spins, and are converged to about 5%, except beside narrow peaks and in dips. Those at the Fermi level are averaged over about 0.1 eV, so beside a steep edge they take in its tail.", "The rest of the states lies in shells that aren't named, such as most elements' outer s, or in no orbital, as between the atoms. Most metals' empty p shells aren't projected on, so their neighbours' counts and shares take in part of that weight.", "These states are calculated without spin–orbit coupling, which would split Hf 5d."], "structure": {"origin_choice": 2, "cell": {"a": 3.368, "c": 7.097}, "sites": [["Hf", "2c", 0.25, 0.25, 0.1447], ["Nb", "2c", 0.25, 0.25, 0.6018]], "relaxed_in": "r²SCAN", "starting_structure": "a calculated one from the Alexandria database"}, "values": {"filled_shells": {"Hf 5d": {"electrons_per_atom": 3.0, "centre_eV": -1.5, "lower_mark_eV": -3.3, "upper_mark_eV": -0.3}, "Nb 4d": {"electrons_per_atom": 4.4, "centre_eV": -1.67, "lower_mark_eV": -3.3, "upper_mark_eV": -0.4}}, "states_at_the_fermi_level_per_eV_per_atom": 1.4, "mean_states_per_eV_per_atom_in_ranges_from_the_fermi_level": {"−1.5 to 0 eV": 1.42, "−0.3 to 0 eV": 1.2, "0 to 0.3 eV": 1.44, "0 to 1.5 eV": 0.87}, "shares_at_the_fermi_level_percent": {"Hf 5d": 45, "Nb 4d": 40, "the rest": 15}, "states_at_the_fermi_level_per_eV_per_atom_of_its_element": {"Hf 5d": 1.27, "Nb 4d": 1.12}}, "ground_state": {"method": "r²SCAN", "program": "our DFT code", "energy_above_hull_meV_per_atom": 53, "magnetic_order": "none"}, "notes_on_the_results": {"notes": ["Within 1.5 eV of the Fermi level the density of states, per eV and atom and averaged over about 0.1 eV, is highest (1.88) at −1.25 eV. It stays above half of that from −1.58 to +0.68 eV, which reaches beyond those 1.5 eV. Within 1.5 eV of the Fermi level it is lowest (0.46) at +1.25 eV."]}, "run_times": {"this_property": ["Our DFT code, r²SCAN single point with density of states (4 atoms, 605 k-points, 4,000-point k-mesh for the density of states): 27 s on 4 vCPUs (AMD EPYC)."]}}